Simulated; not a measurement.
{"formula": "Sr2GaSn6", "space_group": "Amm2", "property": "electric field gradients and quadrupole couplings", "method": {"name": "r²SCAN", "program": "dft", "known_error": "In our tests on 74 crystals, 83 quadrupole couplings of various elements lay typically 10% from the measured ones, and within 25% four times in five, though small ones can be far off."}, "notes": ["The gradients are for atoms at rest. Vzz is the tensor's principal value of largest size. A coupling is the size of eQVzz/h, for the isotope's tabulated quadrupole moment Q (Stone, IAEA, INDC(NDS)-0833, 2021). A site's number counts its element's sites in the structure's order.", "Spin–orbit coupling is left out, which can move the gradients at and beside Sn. In our tests it moved some heavy elements' by next to nothing, and Bi's in Bi₂Se₃ by over half.", "The remaining notes are on the crystal's structure and ground state.", "r²SCAN puts grey tin, the reference for Sn, about 0.1 eV per atom too far below white tin, the metal (against the real difference in Mehl et al., arXiv:2010.07168). So a metal's formation energy can be about 0.1 eV too high for each Sn atom, as our fit to measured intermetallics also finds, with a wide scatter. That changes its energy above the hull only where elemental Sn is a competing phase."], "caution": "Some of these results are doubtful; see the notes after them.", "values": {"sites": {"Sr1": {"Vzz_1e21_V_per_m2": -1.51, "asymmetry": 0.61, "isotope": "87Sr", "quadrupole_coupling_size_MHz": 11.1, "highest_NQR_line_MHz": 1.8}, "Sr2": {"Vzz_1e21_V_per_m2": -2.03, "asymmetry": 0.78, "isotope": "87Sr", "quadrupole_coupling_size_MHz": 15.0, "highest_NQR_line_MHz": 2.37}, "Ga": {"Vzz_1e21_V_per_m2": -2.2, "asymmetry": 0.99, "isotope": "69Ga", "quadrupole_coupling_size_MHz": 9.1, "highest_NQR_line_MHz": 5.24}, "Sn1": {"Vzz_1e21_V_per_m2": -19.2, "asymmetry": 0.13}, "Sn2": {"Vzz_1e21_V_per_m2": 7.68, "asymmetry": 0.39}, "Sn3": {"Vzz_1e21_V_per_m2": -13.8, "asymmetry": 0.26}, "Sn4": {"Vzz_1e21_V_per_m2": 5.31, "asymmetry": 0.22}, "Sn5": {"Vzz_1e21_V_per_m2": -12.8, "asymmetry": 0.43}, "Sn6": {"Vzz_1e21_V_per_m2": -20.7, "asymmetry": 0.12}}}, "structure": {"cell": {"a": 4.833, "b": 4.564, "c": 24.241}, "sites": [["Sr", "2a", 0, 0, 0], ["Sr", "2a", 0, 0, 0.3384], ["Ga", "2b", 0.5, 0, 0.5552], ["Sn", "2a", 0, 0, 0.6146], ["Sn", "2a", 0, 0, 0.7324], ["Sn", "2b", 0.5, 0, 0.1175], ["Sn", "2b", 0.5, 0, 0.2361], ["Sn", "2b", 0.5, 0, 0.4471], ["Sn", "2b", 0.5, 0, 0.8751]], "relaxed_in": "r²SCAN", "starting_structure": "a calculated one from the Alexandria database"}, "ground_state": {"method": "r²SCAN", "program": "dft", "energy_above_hull_meV_per_atom": 107, "magnetic_order": "none"}, "notes_on_the_results": {"notes": ["By Löwdin's projections, Ga's p orbital along the axis of Vzz holds 0.75 electrons, and the two across it 0.74 each on average. These counts move charge from anions to cations, so they compare only between sites with like neighbours, and to about 0.03 electron. In our tests an imbalance of under 0.2 electron followed the gradient poorly.", "At Sr1, Sr2, Sn1, Sn2, Sn3, Sn4, Sn5 and Sn6, a coarser mesh of k-points may change the gradient by up to a quarter, or by 0.04 × 10²¹ V/m² where it is small.", "Where the asymmetry is near 1, Vzz's sign and axis say little."]}, "run_times": {"this_property": ["r²SCAN single point with electric field gradients, 2 runs (9 atoms): 19 s (720 k-points) and 40 s (1,620 k-points) on 16 vCPUs (AMD EPYC).", "r²SCAN single point (9 atoms, 432 k-points): 58 s on 4 vCPUs (AMD EPYC).", "Together these used 20 vCPU-minutes."]}}